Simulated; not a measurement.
{"formula": "V5Rh4Ir", "space_group": "P4/mmm", "property": "Bader charges", "method": {"name": "r²SCAN, with Bader's analysis of the density", "program": "our DFT code", "known_error": "In our tests on over 100 crystals, our DFT code's and VASP's mean charges of an element differed by 0.01 e in the median, and by about 0.3 e at most, in perchlorates, where our DFT code's match a calculation with all the electrons."}, "notes": ["Sites are numbered by element in the order of the structure's list, and are given only where an element's atoms differ by 0.05 e or more.", "A Bader charge is not an oxidation state: in a salt it's usually smaller, and in an alloy it also counts how the atoms share the space.", "Our own script averages the atoms' charges, and gives any maximum of the density on a bond between two like atoms of a non-metal or metalloid to those atoms.", "Electrons between the atoms, as in an electride, count as an atom's unless the density has a maximum there.", "The values leave out spin–orbit coupling."], "caution": "The crystal's structure or ground state is in some doubt; see the notes after the results.", "values": {"mean_charges_e": {"V": 1.08, "Rh": -1.05, "Ir": -1.2}, "charges_of_unlike_sites_e": {"V1": 1.03, "V2": 1.08, "V3": 1.1}, "mean_basin_volumes_Å3": {"V": 9.7, "Rh": 17.1, "Ir": 18.1}}, "structure": {"cell": {"a": 2.734, "c": 18.082}, "sites": [["V", "1a", 0, 0, 0], ["V", "2g", 0, 0, 0.1997], ["V", "2g", 0, 0, 0.3998], ["Rh", "2h", 0.5, 0.5, 0.1006], ["Rh", "2h", 0.5, 0.5, 0.2983], ["Ir", "1d", 0.5, 0.5, 0.5]], "relaxed_in": "r²SCAN", "starting_structure": "a calculated one from the Alexandria database"}, "ground_state": {"method": "r²SCAN", "program": "our DFT code", "energy_above_hull_meV_per_atom": 51, "magnetic_order": "antiferromagnetic", "kind_of_order_is_decided_in_this_method": false}, "notes_on_the_results": {"notes": ["The remaining notes are on the crystal's structure and ground state.", "The magnetic order is undecided, since the lowest states are too close to rank with confidence. DFT often gives a metal weak moments that the real one lacks, so this one's may not be real."]}, "run_times": {"this_property": ["Our DFT code, r²SCAN single point with Bader charges, 2 runs (10 atoms, 676 k-points, spin-polarised): 50 s to 1.7 min each on 16 vCPUs (AMD EPYC)."]}}